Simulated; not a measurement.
{"formula": "Ag2CdO4", "space_group": "I4_1/a", "property": "point defect", "of": {"defect": "Cl on O's site"}, "method": {"name": "DD-RSH-CAM supercell at one k-point, with the atoms held where r²SCAN left them after a search in PBEsol, and corrected for its size", "program": "VASP 6.6.1, with our DFT code for the band gap and the permittivities, and pydefect 0.10.1 for the correction", "known_error": "Seventeen donors' levels were 0.19 eV from measured ones on average, but the six deeper than 0.1 eV were 0.4 off and the worst 1.7."}, "notes": ["Charges from +1 to −1 were calculated, in a supercell of 70 atoms whose images lie 10.0 Å apart. There, at one mean-value k-point, away from Γ, VASP relaxed eleven defect structures with PBEsol, and then, with r²SCAN, the best at each charge that the defect held. A relaxation stops, often at its first step in the second functional, once it is predicted to gain under 4 meV more in the first or 8 meV in the second, and that gain is counted. One that runs out of steps may have up to 50 meV left. The size correction (after Kumagai and Oba) uses a static permittivity of 11.9 to 16.8 by axis.", "Only the nearest neighbours are listed, so longer bonds may be left out.", "In our tests on nine oxides of Zn, Cd or main-group metals, DD-RSH-CAM's gap was always wider than the measured one, by 0.7 eV on average. So this gap may be too wide, and levels may lie nearer one edge or both than is given.", "The remaining notes are on the crystal's structure and ground state.", "The gap of an oxide of Zn, Cd, In or tetravalent Sn in r²SCAN is often half the real one."], "caution": "Some of these results are doubtful; see the notes after them.", "structure": {"origin_choice": 2, "cell": {"a": 5.874, "c": 10.033}, "sites": [["Ag", "8c", 0, 0, 0], ["Cd", "4b", 0, 0.25, 0.625], ["O", "16f", 0.1541, 0.0503, 0.8245]], "relaxed_in": "r²SCAN", "starting_structure": "a guess, made by putting other elements into another crystal's structure, and relaxing or resizing it with learned potentials"}, "values": {"host_band_gap_eV": 2.57, "stable_charges": [1, 0], "further_charges_may_be_stable": true, "transition_levels": [{"charges": "+1/0", "above_valence_band_eV": 1.83, "below_conduction_band_eV": 0.74}]}, "ground_state": {"method": "r²SCAN", "program": "our DFT code", "energy_above_hull_meV_per_atom": 0, "magnetic_order": "none"}, "notes_on_the_results": {"notes": ["VASP then ran DD-RSH-CAM on three of the defect's structures and on the perfect cell, with the atoms held. Those are the states that were stable in r²SCAN or might become so, and the hybrid hasn't tested any other charge. The valence-band top is the perfect cell's highest level, moved by r²SCAN's step from its k-point to the true top, and the gap of 2.6 eV is DD-RSH-CAM's by our DFT code. DD-RSH-CAM's share of exact exchange falls from 100% at short range to 11% at long range, which is the inverse of the crystal's electronic permittivity, and is half way between at 0.3 Å.", "As the Fermi level rises through the gap, the defect's charge goes from +1 to 0. (+1/0) lies 1.83 eV above the valence-band top and 0.74 eV below the conduction-band bottom. No negative state was found to be stable in the gap (but no starting structure put a second electron into the first one's distortion).", "Counting from the valence-band top, the study from r²SCAN's energies, in HSE06's gap of 2.2 eV, has (+1/0) at 1.71 eV. That puts (+1/0) 0.44 eV below HSE06's conduction-band bottom. That study's energy at a charge of 0 isn't plain r²SCAN's, whose self-interaction tends to spread a carrier. The trapped electron's energy is taken from its orbital, as calculated in the same structure without that carrier. Not all of that study's levels are settled.", "At a charge of +1, it has 2 Ag at 2.27 Å, 2 Cd at 2.63 Å and 1 O at 2.74 Å, where O had 2 Ag at 2.00 Å, 2 Cd at 2.40 to 2.49 Å and 1 O at 2.66 Å. At a charge of 0, with one unpaired electron and 84% of the atoms' spin on one Ag and three O, it has 2 Ag at 2.26 to 2.37 Å and 2 Cd at 2.60 Å, where O had 2 Ag at 2.00 Å and 2 Cd at 2.40 to 2.49 Å.", "With self-interaction taken out, the study in r²SCAN traps an electron 0.44 eV from the conduction-band bottom, at a charge of 0. Methods can differ by half an eV or more on such a carrier, even on one structure.", "At a charge of −1 the extra electrons spread widely from each of the search's usual starting structures that settled in PBEsol, whose conduction band lies too low. So four distorted starting structures were relaxed again at a k-point where that band lies 0.27 eV higher. None gave a settled structure with those electrons localised in the gap. A DX centre isn't ruled out."]}, "run_times": {"this_property": ["Our DFT code, r²SCAN DFPT permittivity and Born charges with their ground state (14 atoms, 128 k-points, further k-points of its own for the field's response): 15 s on 16 vCPUs (AMD EPYC).", "Our DFT code, RPA@r²SCAN dielectric matrix at one q-point with its ground state (14 atoms, 4 k-points, 722 empty bands, 150 eV screening cutoff): 14 s on 16 vCPUs (AMD EPYC).", "Our DFT code, DD-RSH-CAM single point (14 atoms, 5×5×5 k-mesh): 71 s on 16 vCPUs (AMD EPYC).", "Our DFT code, DD-RSH-CAM's screened stand-in single point with band energies (14 atoms, 5×5×5 k-mesh, bands at 2 k-points): 2.1 min on 16 vCPUs (AMD EPYC).", "Our DFT code, r²SCAN single point (14 atoms, 4×4×4 k-mesh): 5 s on 4 vCPUs (AMD EPYC).", "Our DFT code, HSE06 single point with band energies (14 atoms, 5×5×5 k-mesh, bands at 2 k-points): 81 s on 16 vCPUs (AMD EPYC).", "Our DFT code, r²SCAN single point with band energies (14 atoms, 5×5×5 k-mesh, bands at 4 k-points): 9 s on 4 vCPUs (AMD EPYC).", "Our DFT code, r²SCAN DFPT Γ-point phonons, permittivity and Born charges with their ground state (14 atoms, 128 k-points, further k-points of its own for the field's response): 59 s on 16 vCPUs (AMD EPYC).", "pydefect, finite-size charge corrections, 15 runs: 2 to 4 s each on 4 vCPUs, summing to 41 s.", "Its runs, timed or not, include those on the perfect crystal, and the semilocal search for the defect's structures."]}}